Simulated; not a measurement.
{"formula": "HfMnAs", "space_group": "Pnma", "property": "electric field gradients and quadrupole couplings", "method": {"name": "r²SCAN", "program": "dft", "known_error": "In our tests on 74 crystals, none a known magnet or with a U, 83 quadrupole couplings lay typically 10% from the measured ones, but small ones can be far off, and in four salts with nearly degenerate d orbitals Fe's Mössbauer splittings were mostly 1.6 to 3 times too large."}, "notes": ["The gradients are for atoms at rest. Vzz is the tensor's principal value of largest size. A coupling is the size of eQVzz/h, for the isotope's tabulated quadrupole moment Q (Stone, IAEA, INDC(NDS)-0833, 2021).", "Spin–orbit coupling is left out, which can move the gradients at and beside Hf. In our tests it moved some heavy elements' by next to nothing, and Bi's in Bi₂Se₃ by over half.", "The gradients are those of the magnetic state, whose order, uneven filling of the orbitals or slight distortion can give a site a gradient or an asymmetry that the structure's symmetry forbids. Where it makes a site's atoms differ, the largest is given. An NQR line leaves out the hyperfine field of that order, which would split it.", "The remaining notes are on the crystal's structure and ground state.", "r²SCAN can give a metal moments that are too large, or that the real one lacks, and can choose the wrong order."], "caution": "Some of these results are doubtful; see the notes after them.", "values": {"sites": {"Hf": {"Vzz_1e21_V_per_m2": -4.85, "asymmetry": 0.25, "isotope": "177Hf", "quadrupole_coupling_size_MHz": 395, "highest_NQR_line_MHz": 84.1}, "Mn": {"Vzz_1e21_V_per_m2": 2.25, "asymmetry": 0.67, "isotope": "55Mn", "quadrupole_coupling_size_MHz": 17.9, "highest_NQR_line_MHz": 5.01}, "As": {"Vzz_1e21_V_per_m2": -3.63, "asymmetry": 0.96, "Vzz_axis": "along b", "isotope": "75As", "quadrupole_coupling_size_MHz": 27.3, "highest_NQR_line_MHz": 15.6}}}, "structure": {"cell": {"a": 6.587, "b": 3.699, "c": 7.849}, "sites": [["Hf", "4c", 0.039, 0.25, 0.1697], ["Mn", "4c", 0.1365, 0.25, 0.5603], ["As", "4c", 0.2613, 0.25, 0.8668]], "relaxed_in": "r²SCAN", "starting_structure": "a calculated one, made by putting other elements into a structure from the Materials Project or the Crystallography Open Database and relaxing it with the learned potential PET-OMat"}, "ground_state": {"method": "r²SCAN", "program": "dft", "energy_above_hull_meV_per_atom": 5, "magnetic_order": "antiferromagnetic"}, "notes_on_the_results": {"notes": ["By Löwdin's projections, As's p orbital along the axis of Vzz holds 1.32 electrons, and the two across it 1.30 each on average. These counts move charge from anions to cations, so they compare only between sites with like neighbours, and to about 0.03 electron. In our tests an imbalance of under 0.2 electron followed the gradient poorly.", "At Hf and Mn, a coarser mesh of k-points may change the gradient by up to a quarter, or by 0.04 × 10²¹ V/m² where it is small.", "Where the asymmetry is near 1, Vzz's sign and axis say little.", "The remaining notes are on the crystal's structure and ground state.", "Against the structure on which the magnetic orders were first compared, the lowest one's relaxation shifts atoms by up to 0.05 Å."]}, "run_times": {"this_property": ["r²SCAN single point with electric field gradients, 2 runs (12 atoms, spin-polarised): 2.4 min (480 k-points) and 6.5 min (1,008 k-points) on 16 vCPUs (Intel Xeon).", "r²SCAN single point (12 atoms, 480 k-points, spin-polarised): 2.5 min on 16 vCPUs (Intel Xeon).", "Together these used 3.0 vCPU-hours."]}}